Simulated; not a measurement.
{"formula": "WCrRuPt", "space_group": "Pmmm", "property": "plasma frequency and Fermi velocity", "method": {"name": "r²SCAN", "program": "The DFT code and BoltzTraP2 26.3.1", "known_error": "In our tests on 28 metals, its plasma frequencies missed the measured ones by 13% in the median and were mostly too high, most of all in the magnets Fe and FeSn, at 1.7 and 2.6 times the measured."}, "notes": ["BoltzTraP2 interpolated the bands from 280 irreducible k-points. The sums over the Fermi surface are at 300 K, without spin–orbit coupling. The plasma frequency is Drude's, unscreened. All electrons are taken to have one mean free path λ, which isn't calculated. Correlations that make electrons heavier are left out.", "These are the figures of the magnetic order that is given, and can change much with that order.", "The remaining notes are on the crystal's structure and ground state.", "r²SCAN puts the magnetic metals Cr, Fe and Co too low in energy beside many of their compounds, so one that has been made can seem unstable, most of all where that element is among its competing phases.", "r²SCAN can give a metal moments that are too large, or that the real one lacks, and can choose the wrong order."], "values": {"plasma_frequency_eV": 4.79, "rms_fermi_velocity_1e5_m_per_s": 5.21, "resistivity_times_mean_free_path_1e-16_ohm_m2": 12.1, "lowest_plasma_frequency_eV": 4.26, "highest_plasma_frequency_eV": 5.32, "resistivity_times_mean_free_path_along_best_axis_1e-16_ohm_m2": 9.95, "resistivity_times_mean_free_path_along_worst_axis_1e-16_ohm_m2": 14.8}, "structure": {"cell": {"a": 3.771, "b": 3.799, "c": 3.959}, "sites": [["W", "1a", 0, 0, 0], ["Cr", "1d", 0.5, 0, 0.5], ["Ru", "1f", 0.5, 0.5, 0], ["Pt", "1g", 0, 0.5, 0.5]], "relaxed_in": "r²SCAN", "starting_structure": "a calculated one from the Alexandria database"}, "ground_state": {"method": "r²SCAN", "program": "dft", "energy_above_hull_meV_per_atom": 146, "magnetic_order": "antiferromagnetic"}, "notes_on_the_results": {"notes": ["The plasma frequency is 5.32 eV along b, 4.74 along a and 4.26 along c, with a root mean square of 4.79. On their own k-mesh, these sums have 0.46 states per eV and atom at the Fermi level.", "The resistivity times λ is 9.95 × 10⁻¹⁶ Ω m² along b, 12.4 along a and 14.8 along c, with a harmonic mean of 12.1."]}, "run_times": {"this_property": ["r²SCAN single point with band energies, 3 runs (8 atoms, 2,025 k-points, spin-polarised): from 18 s (bands at 111 k-points) to 68 s (bands at 320 k-points) on 16 vCPUs, summing to 1.9 min.", "BoltzTraP2, band interpolation and Boltzmann transport, 2 runs (8 atoms, 24 bands): 19 s (111 irreducible k-points) and 21 s (280 irreducible k-points) on 4 vCPUs (AMD EPYC).", "Together these used 33 vCPU-minutes."]}}